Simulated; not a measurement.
{"formula": "Pt2CrS6", "space_group": "C2/m", "property": "magnetic moments under pressure", "method": {"name": "r²SCAN+rVV10, from cells of slightly less and more volume with the shape and atoms relaxed, at 0 K", "program": "dft", "known_error": "In our tests of r²SCAN on three strongly magnetic metals, the net moment's fall with pressure was within 12% of the measured one in two of them, but three times too small in YFe₂, and in 29 crystals whose d ln m/d ln V was 1 or more, another meta-GGA found no magnetic order in half, and typically differed by a factor of two in the rest."}, "notes": ["Its molecules, chains or layers are only weakly bound to one another, so the modulus, and any slope per GPa, is rough.", "The values leave out spin–orbit coupling.", "The remaining notes are on the crystal's structure and ground state.", "Without a U, r²SCAN+rVV10 can turn an insulating sulfide or selenide with moments into a metal, as r²SCAN did GaV₄S₈ in our tests, though most such metals had no gap in HSE06 either.", "r²SCAN+rVV10 can give a metal moments that are too large, or that the real one lacks, and can choose the wrong order."], "caution": "The crystal's structure or ground state is in some doubt; see the notes after the results.", "structure": {"cell": {"a": 10.895, "b": 3.519, "c": 9.815, "beta": 115.24}, "sites": [["Pt", "4i", 0.3364, 0, 0.6703], ["Cr", "2a", 0, 0, 0], ["S", "4i", 0.0006, 0, 0.2435], ["S", "4i", 0.3259, 0, 0.4222], ["S", "4i", 0.3371, 0, 0.9127]], "relaxed_in": "r²SCAN+rVV10", "starting_structure": "a calculated one from the Alexandria database"}, "values": {"log_moment_slope_with_log_volume": 0.37, "hydrostatic_bulk_modulus_GPa": 46.6}, "ground_state": {"method": "r²SCAN+rVV10", "program": "dft", "energy_above_hull_meV_per_atom": 76, "magnetic_order": "ferromagnetic", "kind_of_order_is_decided_in_this_method": false}, "notes_on_the_results": {"notes": ["With 2% less and more volume (steps of 0.02 in ln V), and the shape and atoms relaxed, in the same magnetic order, the pressure changes by +1.04 and −0.83 GPa, which is a bulk modulus of 46.6 GPa. Each 1% of volume changes a by 0.66%, b by 0.14% and c by 0.38%, and the angles too.", "The integral of the spin density's size, which is 0.40 μB per atom, changes by −0.70% when squeezed and by +0.79% when stretched, so d ln m/d ln V is 0.37. The net moment changes by +0.020 and −0.025 μB per formula unit.", "The remaining notes are on the crystal's structure and ground state.", "The magnetic order is undecided, since the lowest states are too close to rank with confidence."]}, "run_times": {"this_property": ["r²SCAN+rVV10 relaxation in a fixed cell, 9 runs (9 atoms, 576 k-points, spin-polarised): from 19 s (3 steps) to 40 s (4 steps) on 16 vCPUs (AMD EPYC), summing to 4.1 min."]}}